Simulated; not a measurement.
{"series": "Co adatoms on Ir(111), with a quarter monolayer of an adsorbate", "what_changes": "the adsorbate", "about": "These values are gathered from the members' own records, and the series may have further members that aren't given here. A pair of members is compared in the methods that have both. The methods disagree on it if two put it in opposite orders, each by more than any stated margin, and it's otherwise too close to tell if one is within that margin. Signs are counted likewise. A percentage is null where the mean size is within the margin. Agreement between methods doesn't show that they're right.", "quantities": [{"quantity": "barrier for hopping, in the easiest direction, in eV", "methods_and_checks": [{"for": ["none"], "about": "Plane-wave PAW in the DFT code. Sites and paths were searched on a learned potential that was corrected to each member's first method, and were converged in every semilocal one, while any hybrid's values are single points. A barrier for hopping is the highest saddle on the lowest route that was found from the adatom's lowest site to a copy of it, less that site's energy. On flat faces, mostly of metals, r²SCAN+rVV10's barriers have a median error of 26% against 87 measurements, which misses our mark of 20%."}, {"for": ["C", "N", "S", "Cl", "I"], "about": "Plane-wave PAW in the DFT code. Sites and paths were searched on a learned potential that was corrected to each member's first method, and were converged in every semilocal one, while any hybrid's values are single points. A barrier for hopping is the highest saddle on the lowest route that was found from the adatom's lowest site to a copy of it, less that site's energy. On flat faces, mostly of metals, r²SCAN+rVV10's barriers have a median error of 26% against 87 measurements, which misses our mark of 20%. No strained, capped, alloyed or partly covered metal was among them."}], "members": [{"member": "none", "r²SCAN+rVV10": 0.214, "PBEsol": 0.291, "RPBE": 0.217}, {"member": "C", "note": "Its own record lists a doubt. In r²SCAN+rVV10, PBEsol and RPBE its slab has a lower, reconstructed top layer, from which any adsorption energy counts.", "r²SCAN+rVV10": 1.379, "PBEsol": 1.821, "RPBE": 1.457}, {"member": "N", "note": "Its own record lists a doubt. In r²SCAN+rVV10, PBEsol and RPBE its slab has a lower, reconstructed top layer, from which any adsorption energy counts.", "r²SCAN+rVV10": 0.769, "RPBE": 0.851}, {"member": "S", "note": "Its own record lists a doubt, and the adatom is only metastable on the surface. In r²SCAN+rVV10, PBEsol and RPBE its slab has a lower, reconstructed top layer, from which any adsorption energy counts.", "r²SCAN+rVV10": 0.674, "PBEsol": 0.638, "RPBE": 0.602}, {"member": "Cl", "note": "Its own record lists a doubt.", "PBEsol": 0.555, "r²SCAN+rVV10": 0.309, "RPBE": 0.292}, {"member": "I", "note": "Its own record lists a doubt.", "r²SCAN+rVV10": 0.287}], "agreement": {"margin": 0.02, "all methods": {"on_each_member's_sign": {"agree": 5, "disagree": 0}, "on_each_pair's_order": {"agree": 10, "disagree": 0}}, "RPBE against r²SCAN+rVV10": {"on_each_member's_sign": {"agree": 5, "disagree": 0}, "on_each_pair's_order": {"agree": 10, "disagree": 0}, "mean_difference": 0.0148, "mean_absolute_difference_as_percent_of_the_mean_size": 7.5, "mean_absolute_difference_in_changes_between_members_as_percent_of_their_mean_size": 14.4}, "PBEsol against r²SCAN+rVV10": {"on_each_member's_sign": {"agree": 4, "disagree": 0}, "on_each_pair's_order": {"agree": 6, "disagree": 0}, "mean_difference": 0.182, "mean_absolute_difference_as_percent_of_the_mean_size": 31.1, "mean_absolute_difference_in_changes_between_members_as_percent_of_their_mean_size": 41.5}}}, {"quantity": "adsorption energy, in eV", "methods_and_checks": ["Plane-wave PAW in the DFT code. Sites and paths were searched on a learned potential that was corrected to each member's first method, and were converged in every semilocal one, while any hybrid's values are single points. An adsorption energy is from the clean slab and the free atom, and is negative where the atom binds. Against 26 measured adsorption energies of metal atoms, nearly all on metals, r²SCAN+rVV10's median error is 26% (0.53 eV; always guessing the measured median gives 15%), and it binds too strongly in 21. That misses our mark of 10%."], "members": [{"member": "none", "r²SCAN+rVV10": -4.08, "PBEsol": -4.646, "RPBE": -3.428}, {"member": "C", "note": "Its own record lists a doubt. In r²SCAN+rVV10, PBEsol and RPBE its slab has a lower, reconstructed top layer, from which any adsorption energy counts.", "r²SCAN+rVV10": -4.897, "PBEsol": -5.833, "RPBE": -4.391}, {"member": "N", "note": "Its own record lists a doubt. In r²SCAN+rVV10, PBEsol and RPBE its slab has a lower, reconstructed top layer, from which any adsorption energy counts.", "r²SCAN+rVV10": -4.168, "PBEsol": -5.064, "RPBE": -3.645}, {"member": "O", "note": "Its own record lists a doubt, and the adatom is only metastable on the surface. A rearranged structure has an adsorption energy of -4.30 eV in r²SCAN+rVV10.", "r²SCAN+rVV10": -3.999, "PBEsol": -4.817, "RPBE": -3.829}, {"member": "S", "note": "Its own record lists a doubt, and the adatom is only metastable on the surface. In r²SCAN+rVV10, PBEsol and RPBE its slab has a lower, reconstructed top layer, from which any adsorption energy counts.", "r²SCAN+rVV10": -3.833, "PBEsol": -4.277, "RPBE": -3.074}, {"member": "Cl", "note": "Its own record lists a doubt.", "PBEsol": -5.505, "r²SCAN+rVV10": -4.99, "RPBE": -4.482}, {"member": "I", "note": "Its own record lists a doubt.", "r²SCAN+rVV10": -4.258, "PBEsol": -4.806, "RPBE": -3.609}], "agreement": {"margin": 0.02, "all methods": {"on_each_member's_sign": {"agree": 7, "disagree": 0}, "on_each_pair's_order": {"agree": 16, "disagree": 5}}, "PBEsol against r²SCAN+rVV10": {"on_each_member's_sign": {"agree": 7, "disagree": 0}, "on_each_pair's_order": {"agree": 17, "disagree": 3, "too_close_to_tell": 1}, "mean_difference": -0.675, "mean_absolute_difference_as_percent_of_the_mean_size": 15.6, "mean_absolute_difference_in_changes_between_members_as_percent_of_their_mean_size": 46.1}, "RPBE against r²SCAN+rVV10": {"on_each_member's_sign": {"agree": 7, "disagree": 0}, "on_each_pair's_order": {"agree": 17, "disagree": 4}, "mean_difference": 0.538, "mean_absolute_difference_as_percent_of_the_mean_size": 12.5, "mean_absolute_difference_in_changes_between_members_as_percent_of_their_mean_size": 40.4}}}]}